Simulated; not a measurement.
{"formula": "Y1.25La0.75O3", "space_group": "Ia-3", "property": "random alloy", "of": {"alloy": "(Y1-xLax)2O3", "x": 0.375}, "method": {"name": "r²SCAN on a special quasirandom cell of 120 atoms, at 0 K and without the entropy of mixing; the gap is HSE06's without spin–orbit coupling, self-consistent on one k-point, plus what a dense mesh adds in the end members, and with degenerate band edges averaged", "program": "The DFT code, and icet 4.0 for the arrangement", "known_error": "In our tests on crystals other than halides to which it gave 4 to 6 eV, HSE06 missed 14 measured band gaps by 0.4 eV on average, nearly always too narrow, and 28 edges of absorption by as much, either way; in 15 alloys, mostly of tetrahedral semiconductors, its bowing was 0.2 eV off on average."}, "notes": ["The distances are means over each shared site's 6 nearest atoms.", "La is spread evenly over 2 kinds of site, though real atoms may prefer one.", "Coordinates of k are in the reciprocal axes of the conventional cell."], "structure": {"cell": {"a": 10.896}, "sites": [[{"Y": 0.625, "La": 0.375}, "8a", 0, 0, 0], [{"Y": 0.625, "La": 0.375}, "24d", 0.2808, 0, 0.25], ["O", "48e", 0.0995, 0.14, 0.6292]], "relaxed_in": "r²SCAN", "starting_structure": "one between the relaxed Y2O3 and La2O3, both begun in the structure of Y2O3, which is a measured one from the Crystallography Open Database"}, "values": {"band_gap_eV": 5.23, "band_gap_with_spin_orbit_eV": 5.22, "gap_type": "indirect", "valence_top_at": "near k = (0.53, 0, 0)", "conduction_bottom_at": "Γ", "least_direct_gap_eV": 5.38, "bowing_at_this_x_eV": 0.82, "end_members_gaps_in_this_structure_eV": {"Y2O3": 5.65, "La2O3": 4.92}, "mixing_energy_meV_per_atom": 23.2, "interaction_parameter_eV_per_shared_site": 0.248, "formation_energy_eV_per_atom": -3.777, "density_g_per_cm3": 5.41, "volume_Å3_per_atom": 16.17, "volume_above_vegards_law_percent": -0.1, "mean_nearest_neighbour_distances_Å": {"Y–O": 2.3, "La–O": 2.42}}, "ground_state": {"method": "r²SCAN", "program": "dft", "energy_above_hull_meV_per_atom": 23}, "notes_on_the_results": {"notes": ["The bowing is of the gap from near k = (0.53, 0, 0) to Γ, which is 5.65 eV in Y2O3 and 5.04 in La2O3.", "The structure is the supercell's average, in Y2O3's symmetry, and the atoms lie up to 0.23 Å from its sites. A learned potential took the relaxation's first steps, and DFT finished it.", "The formation energy is relative to hcp Y (ferromagnetic in r²SCAN, unlike the real metal; the moments lower it by about 40 meV per atom), double hcp La and O₂ molecules.", "Another structure of this formula, one built by analogy in space group I2_12_12_1, lies 4 meV per atom above the crystal, which counts as a tie, and has nearly the same volume."]}, "run_times": {"this_property": ["The learned potential PET-MAD, first guess at the structure, which DFT may not use, 2 runs (40 atoms): 13 s each on 4 vCPUs.", "r²SCAN single point, 4 runs (40 atoms): from 15 s (4×4×4 k-mesh) to 53 s (3×3×3 k-mesh, spin-polarised) on 4 vCPUs, summing to 2.1 min.", "r²SCAN single point, 2 runs (40 atoms): 11 s (4×4×4 k-mesh) and 18 s (3×3×3 k-mesh, spin-polarised) on 16 vCPUs (AMD EPYC).", "r²SCAN relaxation, 3 runs: from 12 s (40 atoms, 3×3×3 k-mesh, 4 steps) to 9.4 min (120 atoms, 2×2×2 k-mesh, 5 steps) on 16 vCPUs (AMD EPYC), summing to 10 min.", "r²SCAN single point with band energies, 2 runs (40 atoms, 3×3×3 k-mesh): 2 s (bands at 12 k-points) and 3 s (bands at 26 k-points) on one H100 GPU.", "r²SCAN single point with band energies, 4 runs: from 15 s (40 atoms, 3×3×3 k-mesh, bands at 14 k-points) to 5.6 min (120 atoms, 1 k-point, bands at 14 k-points) on 16 vCPUs (AMD EPYC), summing to 6.6 min.", "r²SCAN single point with band energies, 2 runs (40 atoms, 3 k-points, bands at 3 k-points): 17 to 24 s each on 4 vCPUs (Intel Xeon).", "The learned potential PET-MAD, relaxations of the shaken end members, with the choice of their supercell (120 atoms): 41 s on 4 vCPUs (Intel Xeon).", "HSE06 single point with band energies, 4 runs (40 atoms, bands at 3 k-points): from 2.7 min to 5.0 min (both of those: 3 k-points) on 16 vCPUs, summing to 15 min.", "icet and the learned potential PET-MAD, search for a special quasirandom structure, and its relaxation to start DFT from (120 atoms): 51 s on 4 vCPUs (Intel Xeon).", "r²SCAN+SOC single point with band energies, 2 runs (40 atoms, 3 k-points, bands at 3 k-points): 1.8 to 2.2 min each on 16 vCPUs.", "HSE06 single point with unfolded bands (120 atoms, 1 k-point, bands at 3 k-points): 30 min on 16 vCPUs (AMD EPYC).", "Together these used 18 vCPU-hours and 5 s of an H100.", "Its runs, timed or not, include those on its pure end members."]}}